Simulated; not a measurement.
{"formula": "NiSiSe3", "space_group": "C2/m", "property": "relaxed structure and formation energy", "method": {"name": "r²SCAN+rVV10", "program": "dft", "known_error": "On crystals of molecules or chains in our tests, it missed measured formation enthalpies by 0.07 eV per atom and volumes by 3% on average. Its competing phases and elements may have used any of our builds. Put on one zero, their energies agreed within 0.13 meV per atom in nine of ten, but about one magnetic run in fifty ended in another state."}, "notes": ["The hull is built from a list of measured and predicted phases of these elements, in the same method. Most of those were relaxed by a learned potential and then loosely by DFT, which in a few left the potential's cell as it was.", "In our tests the cohesive energies of 22 transition metals missed by 0.4 eV per atom on average, and a compound carries its elements' errors in proportion.", "A label such as Se1 counts that element's sites, in the structure's order.", "The formation energy is relative to ferromagnetic fcc Ni, diamond Si and trigonal Se.", "Our list of phases has no other structure of this formula, so none was compared."], "caution": "Some of these results are doubtful; see the notes after them.", "values": {"formation_energy_eV_per_atom": -0.399, "energy_above_hull_meV_per_atom": 56, "cohesive_energy_eV_per_atom": 3.97, "band_gap_eV": 0.85, "gap_is_direct": false, "least_direct_gap_eV": 1.02, "density_g_per_cm3": 4.73, "volume_Å3_per_atom": 22.73, "magnetic_order": "none", "dimensions_of_bonding": 1, "is_polar": false, "nearest_neighbours_Å": {"Si–Se": 2.28, "Ni–Se": 2.32}, "neighbours": {"Ni": "4 Se (2 at 2.32 and 2 at 2.33 Å) [NiSe₄ square, angles 82 to 97°]", "Si": "4 Se (2 at 2.28 and 2 at 2.29 Å) [SiSe₄ tetrahedron, angles 99 to 118°]", "Se1": "2 Si at 2.28 Å (99° apart)", "Se2": "1 Si at 2.29 Å and 2 Ni at 2.33 Å", "Se3": "1 Si at 2.29 Å and 2 Ni at 2.32 Å"}, "shortest_distances_of_other_pairs_Å": {"Ni–Ni": 3.47, "Si–Si": 3.47, "Ni–Si": 3.59}, "lowest_mixture_of_other_formulas": [{"formula": "SiSe2", "space_group": "P2_1/c", "share_of_atoms": 0.557, "formation_energy_eV_per_atom": -0.504, "structure_is_by_analogy": true}, {"formula": "Ni3Se4", "space_group": "Fd-3m", "share_of_atoms": 0.4, "formation_energy_eV_per_atom": -0.378, "structure_is_from": "the Materials Project"}, {"formula": "Ni2Si", "space_group": "Pnma", "share_of_atoms": 0.043, "formation_energy_eV_per_atom": -0.542, "structure_is_from": "the Materials Project"}], "energy_above_that_mixture_meV_per_atom": 56}, "structure": {"cell": {"a": 14.608, "b": 3.471, "c": 9.263, "beta": 104.57}, "sites": [["Ni", "4i", 0.1121, 0, 0.4678], ["Si", "4i", 0.414, 0, 0.2052], ["Se", "4i", 0.1286, 0, 0.9575], ["Se", "4i", 0.3215, 0, 0.3716], ["Se", "4i", 0.425, 0, 0.703]], "relaxed_in": "r²SCAN+rVV10", "before_relaxation": {"source": "a calculated one from the Alexandria database", "space_group": "C2/m", "cell": {"a": 15.227, "b": 3.507, "c": 10.231, "beta": 101.87}, "sites": [["Ni", "4i", 0.1041, 0, 0.4502], ["Si", "4i", 0.4194, 0, 0.2382], ["Se", "4i", 0.1292, 0, 0.905], ["Se", "4i", 0.3377, 0, 0.4066], ["Se", "4i", 0.4255, 0, 0.7046]]}}, "notes_on_the_results": {"notes": ["DFT reaches this structure both by itself and after a learned potential has taken the relaxation's first steps. No distortion of lower symmetry was looked for, except any that an order of spins or orbitals brings, so the crystal may be unstable against one.", "The crystal's relaxation moved far from the starting structure.", "Through its 4 Se, Ni shares edges with 2 Ni, and corners with 4 Si. Through its 4 Se, Si shares corners with 4 Ni and 2 Si (Si–Se–Si 99°).", "The strongest bonds, judged by their lengths, form chains, and the shortest contact between those is Ni–Se at 3.39 Å.", "The SiSe₂ in the mixture lies 15 meV per atom below a measured form, which is in space group Ibam (COD 2107125).", "No moments survive from a start with parallel spins.", "The band gap is indirect, from a point near k = (0.33, 0, −0.53) to a point near k = (0, 0.23, 0.5). The least direct gap lies at a point near k = (0.22, 0.22, −0.53). Here k is in the reciprocal axes of the conventional cell.", "At its size, the gap in r²SCAN+rVV10 is typically 20 to 40% too narrow, by our tests, and can be under half the real one."]}, "run_times": {"relaxation_and_ground_state": ["The learned potential PET-OMat, first guess at the structure, which DFT may not use (10 atoms): 9 s on 4 vCPUs (Intel Xeon).", "r²SCAN+rVV10 single point, 2 runs (10 atoms, 40 k-points, spin-polarised): 15 s each on 4 vCPUs (AMD EPYC).", "r²SCAN+rVV10 relaxation, 5 runs (10 atoms): from 7 s (60 k-points, 2 steps) to 14 s (40 k-points, 11 steps) on 16 vCPUs (AMD EPYC), summing to 55 s.", "r²SCAN+rVV10 single point with band energies, 2 runs (10 atoms, 120 k-points): 8 s (bands at 41 k-points) and 16 s (bands at 170 k-points) on 16 vCPUs (AMD EPYC).", "r²SCAN+rVV10 single point with band energies (10 atoms, 120 k-points, bands at 15 k-points): 19 s on 4 vCPUs (AMD EPYC).", "Together these used 25 vCPU-minutes."]}}